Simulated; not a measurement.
{"formula": "CaNi6In6", "space_group": "Immm", "property": "relaxed structure and formation energy", "method": {"name": "r²SCAN", "program": "dft", "known_error": "On magnetic metals in our tests, it missed measured formation enthalpies by 0.08 eV per atom and volumes by 2% on average. Its competing phases and elements may have used any of our builds. Put on one zero, their energies agreed within 0.13 meV per atom in nine of ten, but about one magnetic run in fifty ended in another state."}, "notes": ["A learned potential took the relaxation's first steps, and DFT finished it. No distortion of lower symmetry was looked for, except any that an order of spins or orbitals brings, so the crystal may be unstable against one.", "The hull is built from a list of measured and predicted phases of these elements, in the same method. Most of those were relaxed by a learned potential and then loosely by DFT, which in a few left the potential's cell as it was.", "In our tests the cohesive energies of 22 transition metals missed by 0.4 eV per atom on average, and a compound carries its elements' errors in proportion.", "The states at the Fermi level are averaged over about 0.1 eV.", "A label such as Ni1 counts that element's sites, in the structure's order.", "The formation energy is relative to fcc Ca, ferromagnetic fcc Ni and tetragonal In.", "Our list of phases has no other structure of this formula, so none was compared."], "caution": "Some of these results are doubtful; see the notes after them.", "structure": {"cell": {"a": 5.261, "b": 8.885, "c": 9.122}, "sites": [["Ca", "2a", 0, 0, 0], ["Ni", "4h", 0, 0.2596, 0.5], ["Ni", "8k", 0.25, 0.25, 0.25], ["In", "4g", 0, 0.3286, 0], ["In", "4i", 0, 0, 0.3408], ["In", "4j", 0.5, 0, 0.1774]], "relaxed_in": "r²SCAN", "before_relaxation": {"source": "a calculated one from the Alexandria database", "space_group": "Immm", "cell": {"a": 5.323, "b": 8.971, "c": 9.249}, "sites": [["Ca", "2a", 0, 0, 0], ["Ni", "4h", 0, 0.2591, 0.5], ["Ni", "8k", 0.25, 0.25, 0.25], ["In", "4g", 0, 0.3288, 0], ["In", "4i", 0, 0, 0.3404], ["In", "4j", 0.5, 0, 0.1764]]}}, "values": {"formation_energy_eV_per_atom": -0.229, "energy_above_hull_meV_per_atom": 45, "cohesive_energy_eV_per_atom": 3.64, "band_gap_eV": 0.0, "states_at_fermi_level_per_eV_per_atom": 0.59, "unenhanced_sommerfeld_coefficient_mJ_per_K2_per_mol_of_atoms": 1.39, "density_g_per_cm3": 8.42, "volume_Å3_per_atom": 16.4, "magnetic_order": "ferromagnetic", "kind_of_order_is_decided_in_this_method": false, "net_moment_μB_per_formula_unit": 0.59, "dimensions_of_bonding": 3, "is_polar": false, "nearest_neighbours_Å": {"Ni–Ni": 2.63, "Ni–In": 2.67, "Ca–In": 2.92}, "neighbours": {"Ca": "8 In (2 at 2.92, 4 at 3.09 and 2 at 3.11 Å) and 12 Ni (4 at 3.39 and 8 at 3.44 Å)", "Ni1": "4 Ni at 2.63 Å, 6 In (2 at 2.68, 2 at 2.73 and 2 at 2.74 Å) and 2 Ca at 3.39 Å [distorted icosahedron]", "Ni2": "4 Ni at 2.63 Å, 6 In (2 at 2.67, 2 at 2.71 and 2 at 2.72 Å) and 2 Ca at 3.44 Å [distorted icosahedron]", "In1": "6 Ni (4 at 2.72 and 2 at 2.74 Å), 1 Ca at 2.92 Å and 7 In (1 at 3.05, 2 at 3.31 and 4 at 3.37 Å)", "In2": "6 Ni (4 at 2.71 and 2 at 2.73 Å), 7 In (1 at 2.90, 2 at 3.02 and 4 at 3.37 Å) and 1 Ca at 3.11 Å", "In3": "6 Ni (4 at 2.67 and 2 at 2.68 Å), 5 In (2 at 3.02, 1 at 3.24 and 2 at 3.31 Å) and 2 Ca at 3.09 Å"}, "lowest_mixture_of_other_formulas": [{"formula": "NiIn", "space_group": "P6/mmm", "share_of_atoms": 0.615, "formation_energy_eV_per_atom": -0.222, "structure_is_from": "the Materials Project"}, {"formula": "CaIn2", "space_group": "P6_3/mmc", "share_of_atoms": 0.231, "formation_energy_eV_per_atom": -0.594, "structure_is_from": "the Materials Project"}, {"formula": "Ni", "share_of_atoms": 0.154}], "energy_above_that_mixture_meV_per_atom": 45}, "notes_on_the_results": {"notes": ["The relaxed crystal is itself among the listed phases, one from Alexandria.", "The magnetic order is undecided, since the lowest states are too close to rank with confidence. DFT often gives a metal weak moments that the real one lacks, so this one's may not be real."]}, "run_times": {"relaxation_and_ground_state": ["The learned potential PET-OMat, first guess at the structure, which DFT may not use (13 atoms): 11 s on 4 vCPUs (AMD EPYC).", "r²SCAN single point, 6 runs (13 atoms): from 16 s (160 k-points, light settings) to 31 s (160 k-points, spin-polarised, light settings) on 4 vCPUs (AMD EPYC), summing to 2.6 min.", "r²SCAN single point, 7 runs: from 13 s (13 atoms, 500 k-points) to 29 s (13 atoms, 500 k-points, spin-polarised) on 16 vCPUs (AMD EPYC), summing to 2.5 min.", "r²SCAN relaxation (13 atoms, 180 k-points, 5 steps): 11 s on 16 vCPUs (AMD EPYC).", "r²SCAN single point with band energies (13 atoms, 500 k-points, bands at 228 k-points, spin-polarised): 64 s on 16 vCPUs (AMD EPYC).", "Together these used 71 vCPU-minutes."]}}